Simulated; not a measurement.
{"formula": "Sc4RhGa3", "space_group": "Pmm2", "property": "orbital make-up of the electronic states", "method": {"name": "r²SCAN, with Löwdin's projections of the states", "program": "our DFT code", "known_error": "In our tests on 61 crystals, our DFT code and VASP agreed within 0.05 eV on a centre and 1 point on a share nine times in ten, but another choice of orbitals often changes a share by 10 to 60% of itself, and typically moves a centre by 0.1 eV, or by 0.3 for an early metal's d and 0.7 for a metal's p."}, "notes": ["Our DFT code projects the states on free atoms' orbitals, made orthogonal by Löwdin's method, and our own script averages over energy, so counts and shares are approximate.", "A shell's centre is the mean energy of the middle 80% of its filled states, over all its element's atoms, and its marks are the means around their 10% and 90% points. Its count includes its share of the bonds, so a formally empty shell has one too.", "Energies are from the Fermi level, and states are counted down to −12 eV, or −17 for Sc 3d, Ga 4s and Ga 4p. A shell may have gaps between its marks, so its centre is a mean and needn't be a level. Weight in a distant band can pull a mark far out, and the centre too.", "Densities of states are of both spins, and are converged to about 5%, except beside narrow peaks and in dips. Those at the Fermi level are averaged over about 0.1 eV, so beside a steep edge they take in its tail.", "The rest of the states lies in shells that aren't named, such as most elements' outer s, or in no orbital, as between the atoms. Most metals' empty p shells aren't projected on, so their neighbours' counts and shares take in part of that weight.", "The d shell of Sc is wide enough to take in part of the neighbours' states, so its weight in the filled states and at the Fermi level can be too high."], "caution": "The crystal's structure or ground state is in some doubt; see the notes after the results.", "structure": {"cell": {"a": 3.463, "b": 4.212, "c": 10.426}, "sites": [["Sc", "1a", 0, 0, 0], ["Sc", "1b", 0, 0.5, 0.318], ["Sc", "1c", 0.5, 0, 0.5297], ["Sc", "1d", 0.5, 0.5, 0.8052], ["Rh", "1a", 0, 0, 0.7449], ["Ga", "1b", 0, 0.5, 0.5842], ["Ga", "1c", 0.5, 0, 0.2394], ["Ga", "1d", 0.5, 0.5, 0.0879]], "relaxed_in": "r²SCAN", "starting_structure": "a calculated one from the Alexandria database"}, "values": {"filled_shells": {"Sc 3d": {"electrons_per_atom": 1.8, "centre_eV": -1.66, "lower_mark_eV": -4.8, "upper_mark_eV": -0.2}, "Rh 4d": {"electrons_per_atom": 8.4, "centre_eV": -2.62, "lower_mark_eV": -3.5, "upper_mark_eV": -1.5}, "Ga 4s": {"electrons_per_atom": 1.2, "centre_eV": -6.56, "lower_mark_eV": -8.6, "upper_mark_eV": -2.9}, "Ga 4p": {"electrons_per_atom": 2.5, "centre_eV": -2.41, "lower_mark_eV": -5.9, "upper_mark_eV": -0.5}}, "states_at_the_fermi_level_per_eV_per_atom": 0.61, "mean_states_per_eV_per_atom_in_ranges_from_the_fermi_level": {"−1.5 to 0 eV": 0.62, "−0.3 to 0 eV": 0.69, "0 to 0.3 eV": 0.68, "0 to 1.5 eV": 0.75}, "shares_at_the_fermi_level_percent": {"Sc 3d": 63, "Ga 4p": 20, "Rh 4d": 6, "Ga 4s": 1, "the rest": 9}, "states_at_the_fermi_level_per_eV_per_atom_of_its_element": {"Sc 3d": 0.77, "Rh 4d": 0.32, "Ga 4s": 0.019, "Ga 4p": 0.33}}, "ground_state": {"method": "r²SCAN", "program": "our DFT code", "energy_above_hull_meV_per_atom": 49, "magnetic_order": "none"}, "notes_on_the_results": {"notes": ["Within 1.5 eV of the Fermi level the density of states, per eV and atom and averaged over about 0.1 eV, is highest (0.96) at +1.25 eV. Within 1.5 eV of the Fermi level it is lowest (0.37) at −1.20 eV.", "The remaining notes are on the crystal's structure and ground state.", "Another structure of this formula, one from Alexandria in space group P4/mmm, lies 17 meV per atom below the crystal."]}, "run_times": {"this_property": ["Our DFT code, r²SCAN single point with density of states (8 atoms, 360 k-points, 2,128-point k-mesh for the density of states): 40 s on 16 vCPUs (AMD EPYC)."]}}